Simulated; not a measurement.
{"formula": "ScVCu4Al2", "space_group": "P4/mmm", "property": "magnetic ground state among collinear orders", "method": {"name": "r²SCAN", "program": "dft", "known_error": "On metals of V to Ni other than oxides and halides in our tests, it told rightly whether a magnet has a net moment or is an antiferromagnet in 82 of 96, made strong magnets' net moments 14% too large on average, and gave moments to 13 of 22 that have no magnetic order. Its competing phases and elements may have used any of our builds. Put on one zero, their energies agreed within 0.13 meV per atom in nine of ten, but about one magnetic run in fifty ended in another state."}, "notes": ["The moments are spins alone, and a site's is that within a sphere whose radius is about 0.4 of its atom's shortest bond.", "Plain r²SCAN's moments in the antiferromagnetic metals that we tested were about right where the measured ones are large, but 1 to 2 μB too high where those are about 2 μB or less. Plain r²SCAN also gives moments, small or large, to many metals that have no magnetic order."], "caution": "Some of these results are doubtful; see the notes after them.", "structure": {"cell": {"a": 4.286, "c": 6.006}, "sites": [["Sc", "1a", 0, 0, 0], ["V", "1d", 0.5, 0.5, 0.5], ["Cu", "4i", 0, 0.5, 0.2609], ["Al", "1b", 0, 0, 0.5], ["Al", "1c", 0.5, 0.5, 0]], "relaxed_in": "r²SCAN", "starting_structure": "a calculated one from the Open Quantum Materials Database"}, "values": {"magnetic_order": "antiferromagnetic", "kind_of_order_is_decided_in_this_method": true, "net_moment_μB_per_formula_unit": 0.0, "site_moments_μB": {"V": [1.84, -1.84]}, "list_of_orders": [{"order": "the ground state's order (spins opposed in half of the V–V pairs at 4.28 Å and all at 5.99 Å)", "energy_meV_per_magnetic_atom": -78}, {"order": "spins opposed in none of the V–V pairs at 4.28 Å and all at 5.99 Å", "energy_meV_per_magnetic_atom": -61}, {"order": "spins opposed in half of the V–V pairs at 4.28 Å and none at 5.99 Å", "energy_meV_per_magnetic_atom": -45}, {"order": "parallel spins", "energy_meV_per_magnetic_atom": 0}, {"order": "spins opposed in all of the V–V pairs at 4.28 Å and none at 5.99 Å", "energy_meV_per_magnetic_atom": 39}]}, "ground_state": {"method": "r²SCAN", "program": "dft", "energy_above_hull_meV_per_atom": 70}, "notes_on_the_results": {"notes": ["By their coarse meshes of k-points, the list's energies can be several meV off.", "Spins are opposed in half of the V–V pairs at 4.29 Å and in all at 6.01 Å. The spins form alternating (101) layers, 3.5 Å apart.", "This is the lowest state found from seven collinear starts. The list's distances and energies, per V, are from rougher runs with fewer k-points, on the structure relaxed from parallel spins. With the two compared states relaxed and with the full k-points, this state lies 95 meV per V below parallel spins. The list leaves out further states, from +43 up.", "In its magnetic order, a distortion strains the crystal by up to 0.5%, which is averaged out in the structure that is given."]}}